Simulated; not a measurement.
{"step": "Ir(C2H4)2(Cp)* → Ir(cyclo[CCHCHCHCH])(C2H4)2* + H*", "abbreviations": {"Cp": "cyclopentadienyl, C5H5"}, "face": "IrAl(110)", "about": "Part of a network of reactions for the thermal atomic layer deposition of IrAl on itself. The slab was cut from the crystal at rev-vdW-DF2's lattice (a = 3.006 Å), and is 6.5 Å thick, with its lowest 50% of atoms held and Al and Ir outermost. In rev-vdW-DF2 it had the lowest surface energy, by only 1 to 3%, of 8 endings of 5 low-index faces that aren't polar, each in its smallest cell, at chemical potentials midway between those of the film's equilibria with its two neighbouring solids. In rev-vdW-DF2's tests of this slab with Cl, CO and an adatom, a finer k-mesh than the energies' moved an energy of adsorption by up to 0.04 eV (2.2%), a wider cell (where the site was the same) by 0.02 eV (1.0%), and more held layers by 0.08 eV (4.1%), where the percentages are of those energies' mean size.", "method": "Plane-wave PAW DFT in our DFT code. rev-vdW-DF2 made the structures and vibrations, from starts that learned potentials proposed, and r²SCAN+rVV10, optB88-vdW and RPBE are single points on those structures. optB88-vdW is close kin to rev-vdW-DF2, so their agreement shows little, and RPBE has no dispersion, so it binds large fragments too weakly. A star marks what is adsorbed. Each fragment is alone in its cell on a clean face, where a film that grows is crowded and rough. Energies are electronic, with no zero-point energy unless they say so. The slab is Al56Ir56, with its lowest 56 atoms held, in a cell of 1.79 nm² by 27.5 Å, with a dipole correction. Its k-mesh is 2×2 shifted for structures and 2×2 shifted for energies, which are extrapolated from a Gaussian smearing of 0.2 eV. Each energy had a search for lower electronic states. rev-vdW-DF2's also tested for a magnet, and the other methods have spin only where it found one. Wavenumbers are with the slab held still, so by the reduced mass the stretch of a bond to one of its atoms is too low, by up to about half where that atom is much the lighter. Reactants and products are each at their lowest found, and apart, from runs that aren't among those timed here. For a metal complex that any cycle doses, a whole silane, H2, O2, O3 and N2O, that is only among the forms in which it lands from the gas. Free molecules and solids were relaxed in rev-vdW-DF2 too, in cells and meshes of their own, and each method has one cutoff for them and the slab. Atoms count as bonded within 1.22 times the sum of their covalent radii plus 0.1 Å, and hollows of different stacking aren't told apart.", "search": "The learned potential PET-MAD began 18 scans and 40 guesses with the bonds half made, and refined the lowest, which it also tried at 24 other places. Another learned potential climbed from 32 copies of the lowest tops. DFT tried 2 of the lowest paths, and a lower one may exist. Moves between sites and conformers are taken to be faster than the step. One calculator jumped between all these structures, which is the likely cause of any warning on its trajectory's energy.", "known_errors": ["Against 15 barriers of small molecules on Ru, Rh, Ir and NiAl, derived from measurements (three are those of functionals that match molecular beams, one of them RPBE), the mean absolute error was 0.41 eV (46% of the mean size) in rev-vdW-DF2, 0.50 (55%) in r²SCAN+rVV10, 0.35 (39%) in optB88-vdW and 0.16 (18%) in RPBE. On average rev-vdW-DF2 put the 7 from the gas 0.56 eV (77%) too low, the 5 splittings on the surface 0.29 eV (31%) too low and the 3 recombinations 0.28 eV (22%) too high. In rev-vdW-DF2, 29 differences between them of over 0.2 eV (0.87 on average) were 58% off, and 86% had the right sign. So rev-vdW-DF2 missed our pass mark (0.2 eV and 25%, with differences under 50% off and 85% right in sign). RPBE met it. Trends between faces are barely tested. No measured case had a halogen, a precursor or a large ligand, or was on Mo or a silicide.", "In all 26 whole reactions that were checked against tabulated enthalpies (of metal halides, carbonyls and RuO₄), all four methods put the way from the gaseous precursor to the film too far uphill, by a mean 1.6 to 1.9 eV a molecule (47% to 57% of the mean size). Their spread doesn't show this error, and how it's shared among the steps is unknown.", "A random 162 steps were searched again on PET-MAD alone, about three times as hard and from another seed. In rev-vdW-DF2 its top was over 0.1 eV lower (about 14% of a typical barrier) in 24, and that much higher in 11. Only 10 of the lower ones were converged saddles that lead to the products, and those were at most 0.5 eV lower.", "As a test of the program alone, VASP made r²SCAN+rVV10 single points on the same structures for 1099 steps of smaller fragments without spin. Its barriers differed from our DFT code's by a mean 0.004 eV (0.6% of their mean size), and by at most 0.03."], "outcome": "The top is a saddle that was converged on DFT's forces, with a negative curvature along its mode. DFT relaxations from its two sides gave the structures before and after it. Those could stop at 0.05 eV/Å, so either may be a shelf and no true minimum.", "top_above_the_reactants_eV": {"rev-vdW-DF2": 0.09, "r²SCAN+rVV10": 0.04, "optB88-vdW": 0.16, "RPBE": 0.31, "range": "0.27 eV, 180% of their mean size (0.12 eV without RPBE)"}, "top_above_the_free_molecule_eV": {"rev-vdW-DF2": -0.57, "r²SCAN+rVV10": -0.81, "optB88-vdW": -0.55, "RPBE": 0.71, "range": "1.52 eV, 230% of their mean size (0.26 eV without RPBE)", "signs": "differ, but only by RPBE's"}, "reaction_energy_eV": {"rev-vdW-DF2": -2.01, "r²SCAN+rVV10": -2.34, "optB88-vdW": -1.75, "RPBE": -0.82, "range": "1.52 eV, 88% of their mean size (0.59 eV without RPBE)", "signs": "agree"}, "rates": {"about": "By transition-state theory, at kT/h over the highest in free energy of the top and the two sides, with no tunnelling, diffusion or count of equivalent paths. Where two fragments meet, a constant is per site, and is to be multiplied by both coverages. The adsorbate's atoms vibrate harmonically on a rigid slab, with imaginary modes and those under 50 cm⁻¹ raised to that, which understates the entropy of what is loosely bound.", "°C": [200, 300, 400], "forward": {"rev-vdW-DF2_zero_point_change_to_the_top_eV": -0.15, "rev-vdW-DF2_prefactor_over_the_top_at_300_°C_per_s": "1.2e+12", "log10_rate_constant_per_s": {"rev-vdW-DF2": [12.7, 12.6, 12.6], "r²SCAN+rVV10": [13.0, 13.1, 13.0], "optB88-vdW": [11.9, 12.0, 12.0], "RPBE": [10.3, 10.6, 10.9], "range": [2.7, 2.5, 2.1], "range_without_RPBE": [1.1, 1.1, 1.0]}}, "backward": {"rev-vdW-DF2_zero_point_change_to_the_top_eV": 0.04, "rev-vdW-DF2_prefactor_over_the_top_at_300_°C_per_s": "4.6e+13", "log10_rate_constant_per_s": {"rev-vdW-DF2": [-9.1, -5.1, -2.3], "r²SCAN+rVV10": [-12.3, -7.6, -4.4], "optB88-vdW": [-7.2, -3.5, -1.0], "RPBE": [1.1, 3.3, 4.9], "range": [13.4, 10.9, 9.3], "range_without_RPBE": [5.1, 4.1, 3.4]}}, "from_the_gas": {"about": "Of an ideal gas that is trapped at every collision, and then either leaves or takes this step, on 15 sites a nm².", "collisions_per_site_and_s_at_10_Pa": [4600.0, 4100.0, 3800.0], "log10_chance_per_collision": {"rev-vdW-DF2": [0.0, -0.1, -0.5], "r²SCAN+rVV10": [0.0, 0.0, 0.0], "optB88-vdW": [0.0, -0.2, -0.6], "RPBE": [-12.0, -10.8, -9.9], "range": [12.0, 10.8, 9.9], "range_without_RPBE": [0.0, 0.2, 0.6]}}}, "in_rev-vdW-DF2": {"apart": {"Ir(C2H4)2(Cp)*": "C to 1 Ir", "Ir(cyclo[CCHCHCHCH])(C2H4)2*": "Ir to 2 Al and 2 Ir; C to 1 Ir (×5); C to 1 Al", "H*": "H to 1 Ir"}, "along_the_path": {"before": {"eV_against_the_top_on_the_structures_mesh": -0.05, "parting_C18–H19_Å": 1.2, "bonded": "C to 1 Ir; H to 1 Ir"}, "top": {"eV_against_the_top_on_the_structures_mesh": 0.0, "parting_C18–H19_Å": 1.47, "bonded": "C to 1 Ir; H to 1 Ir"}, "after": {"eV_against_the_top_on_the_structures_mesh": -0.25, "parting_C18–H19_Å": 2.27, "bonded": "C to 1 Ir; H to 1 Ir"}}, "at_the_top": {"bonds_to_the_slab_Å": {"C18–Ir(s)": [2.15], "H19–Ir(s)": [1.72]}, "own_bonds_Å": {"Ir1–C2": 2.13, "Ir1–C5": 2.13, "C2–C5": 1.43, "Ir1–C8": 2.11, "Ir1–C11": 2.13, "C8–C11": 1.43, "Ir1–C14": 2.29, "Ir1–C16": 2.2, "C14–C16": 1.44, "Ir1–C18": 2.28, "C16–C18": 1.46, "Ir1–C20": 2.23, "C18–C20": 1.46, "Ir1–C22": 2.31, "C14–C22": 1.42, "C20–C22": 1.43}, "bader_charge_e": -0.06, "bader_charges_e": {"Ir1": 0.57, "C2": -0.11, "C5": -0.1, "C8": -0.1, "C11": -0.1, "C14": -0.07, "C16": -0.14, "C18": -0.24, "C20": -0.13, "C22": -0.07}, "work_function_eV": {"clean": 5.18, "with_it": 4.54}, "d_band_centre_of_the_bonded_atoms_when_clean_eV": -1.7, "largest_move_of_a_slab_atom_Å": 0.18, "wavenumbers_cm-1": "486i 23 26 43 62 74 107 133 154 211 224 231 245 299 353 391 441 452 522 541 568 591 627 778 781 790 803 806 807 815 840 870 886 894 895 957 977 988 993 999 1007 1043 1093 1155 1162 1168 1179 1182 1260 1311 1361 1399 1414 1424 1460 1472 1491 2974 2998 3009 3017 3052 3066 3088 3089 3092 3095 3140 3153", "structure_Å": "Ir1 0.00 0.00 3.84; C2 -2.10 0.28 3.70; H3 -2.59 -0.58 3.22; H4 -2.41 1.24 3.27; C5 -1.72 0.19 5.07; H6 -1.73 1.10 5.68; H7 -1.93 -0.72 5.64; C8 0.17 2.10 3.68; H9 0.81 2.41 2.84; H10 -0.78 2.63 3.72; C11 0.79 1.67 4.90; H12 0.31 1.87 5.86; H13 1.88 1.61 4.95; C14 1.79 -1.39 4.14; H15 2.50 -1.30 4.96; C16 1.87 -0.68 2.89; H17 2.65 0.02 2.59; C18 0.79 -1.13 2.02; H19 0.02 -0.01 1.48; C20 -0.02 -2.00 2.86; H21 -0.95 -2.47 2.54; C22 0.63 -2.21 4.12; H23 0.28 -2.85 4.92; Ir(s) 0.47 -0.64 -0.05"}}, "notes": ["Ir(C2H4)2(Cp)* is taken as it lands from the gas, with no full bond from its Ir to the slab. A form with one may be much lower, and may be the one in which it lands on another face.", "Whatever has over nine atoms other than H is in a wider cell than the rest. Each energy is taken against its own cell's clean slab.", "In RPBE the reactant lies above the free molecule at this structure, so that method's rates here mean little."], "doubts": ["Some of these results are doubtful; see the notes after them."], "notes_on_the_results": {"doubts": ["Ir(cyclo[CCHCHCHCH])(C2H4)2* has a ring that lies on the slab, and holds its Ir by only one carbon, so it's well on the way to splitting."]}, "run_times": ["a search for a fragment's poses with the learned potential PET-MAD (135 atoms): 929 s on 16 vCPUs (AMD EPYC).", "a search for a step's saddles with the learned potential PET-MAD (135 atoms): 975 s on 16 vCPUs (AMD EPYC).", "rev-vdW-DF2 search for a saddle and its ends in our DFT code, with the learned potential PET-MAD choosing the steps (135 atoms): 1,317 s on 16 vCPUs (AMD EPYC).", "rev-vdW-DF2 relaxation of a slab in our DFT code (112 atoms): 81 s on 16 vCPUs (AMD EPYC).", "rev-vdW-DF2 single point on a slab in our DFT code, with a search for lower electronic states, 3 runs (112 to 135 atoms): 55 to 534 s each on 16 vCPUs (AMD EPYC, Intel Xeon).", "r²SCAN+rVV10 single point on a slab in our DFT code, with a search for lower electronic states, 2 runs (112 to 135 atoms): 202 to 624 s each on 16 vCPUs (AMD EPYC, Intel Xeon).", "optB88-vdW single point on a slab in our DFT code, with a search for lower electronic states, 2 runs (112 to 135 atoms): 88 to 201 s each on 16 vCPUs (AMD EPYC, Intel Xeon).", "RPBE single point on a slab in our DFT code, with a search for lower electronic states, 2 runs (112 to 135 atoms): 47 to 48 s each on 16 vCPUs (AMD EPYC).", "searches for saddles and their ends with a learned potential, and not DFT (135 atoms): 17 s on one shared H100.", "rev-vdW-DF2 force constants of an adsorbate by finite differences in our DFT code, 4 runs (135 atoms): 995 to 2,191 s each on 16 vCPUs (AMD EPYC, Intel Xeon)."]}